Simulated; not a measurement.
{"formula": "YIr3Si2", "space_group": "Imma", "property": "optical response and colour of a metal", "method": {"name": "r²SCAN", "program": "dft", "known_error": "In our tests on 21 metals, its reflectance near 633 nm missed the measured one by 4 percentage points in the median, but by 19 to 28 in copper, TiN and AuAl₂, and in an earlier test by 38 in VN."}, "notes": ["The spectrum is that of independent particles, without local fields or spin–orbit coupling. The free electrons' damping isn't calculated, but taken as 0.1 eV. The transitions between bands are smeared by 0.1 eV, and their lifetimes, which would smooth peaks and dips, are left out.", "A reflectance is a flat surface's at normal incidence, and the colour is that of its mirror reflection in daylight. They and ε are means over polarisations. The film is free-standing and has that mean ε, and the sunlight is AM1.5G. The sphere is far smaller than the wavelength, and a value for a range is a mean over photon energy. The dip is the lowest clear local minimum from 390 to 750 nm, and its place is only rough.", "The lowest plasmon is taken as the first energy at which ε₁ rises through zero with an ε₂ under 2, or under 5 if that zero is sharp. The strongest peak of energy loss can lie far higher. Over 8 eV ε₁ often grazes zero, so the plasmon can be many eV wide, and another zero could have counted. Its energy hasn't been tested against measurement."], "values": {"unscreened_plasma_energy_of_free_electrons_eV": 3.58, "least_unscreened_plasma_energy_over_polarisations_eV": 2.42, "polarisation_of_plasmon_and_onset": "along a", "lowest_plasmon_eV": 20.09, "interband_onset_eV": null, "reflectance_percent": {"450 nm": 50, "550 nm": 50, "633 nm": 45, "650 nm": 44}, "permittivity_at_633_nm": {"ε1": 8.9, "ε2": 16}, "dip_in_reflectance": {"wavelength_nm": 670, "reflectance_percent": 44}, "interband_ε2": {"0.5 eV": 46, "0.75 eV": 19, "1 eV": 18, "1.25 eV": 19, "1.5 eV": 19, "2 eV": 16, "3 eV": 12, "5 eV": 8.7}, "colour_CIELAB": {"L*": 75, "a*": -3, "b*": -1, "C*": 4}, "sunlight_absorbed_by_an_opaque_piece_percent": 49, "daylight_through_a_10_nm_film_percent": 24, "width_of_hyperbolic_range_eV": 0.07, "absorption_of_a_small_sphere_in_water_um2_per_um3": {"400 to 700 nm": 13, "700 to 1350 nm": 5.5}, "mean_interband_ε2_from_800_to_2500_nm": 21}, "structure": {"cell": {"a": 7.168, "b": 9.634, "c": 5.549}, "sites": [["Y", "4e", 0, 0.25, 0.713], ["Ir", "4c", 0.25, 0.25, 0.25], ["Ir", "8f", 0.2824, 0, 0], ["Si", "8h", 0, 0.0788, 0.1975]], "relaxed_in": "r²SCAN", "starting_structure": "a guess, made by putting other elements into another crystal's structure, and relaxing or resizing it with learned potentials"}, "ground_state": {"method": "r²SCAN", "program": "dft", "energy_above_hull_meV_per_atom": 31, "magnetic_order": "none"}, "notes_on_the_results": {"notes": ["The free electrons' plasma energy is 3.58 eV (5.1 along a, 2.4 along b and 2.6 along c). The plasmon is given for light polarised along a, where the crystal conducts best. That polarisation's ε₁ first rises through zero at 1.46 eV, but with an ε₂ of 16 that is too damped to count as a plasmon. The lowest zero that is sharp, or has little loss, is the plasmon at 20.09 eV.", "For light polarised along a, the ε₂ of the transitions between bands is already over 1 at 0.3 eV, the lowest energy that is looked at, so no onset is given. A clear window, in which it stays under 1 just above the plasmon, is looked for only where the plasmon lies under 5 eV.", "At 633 nm, by axis, ε is 5.6 + 22i along a, 12 + 17i along b and 8.8 + 9.7i along c. Depending on the polarisation, it reflects 52% along a, 46% along b and 36% along c, a contrast of 16 points.", "The absorption of a small sphere of it in water has no strong, clear peak between 0.5 and 5 eV, but rises to 41 μm² per μm³ by 5 eV. The sphere's plasmon needs ε₁ near −3.5 and a small ε₂.", "From 0.62 eV to 0.69 eV the crystal is hyperbolic: ε₁ is negative for one polarisation and positive for another, and in both larger in size than ε₂. The loss matters least at 0.64 eV, where ε is −96 + 46i along a, 19 + 18i along b and 6.8 + 21i along c. Its lower end is set by the positive ε₁, and just beyond it ε is 18 + 18i along b. Its upper end is set by the positive ε₁, and just beyond it ε is 20 + 20i along b."]}, "run_times": {"this_property": ["r²SCAN single point with independent-particle optics (12 atoms, 360 k-points, 169 bands, k·p interpolation between the k-points): 2.8 min on 4 vCPUs (AMD EPYC)."]}}